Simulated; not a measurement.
{"formula": "LaB6", "space_group": "Pm-3m", "property": "relaxed structure and formation energy", "method": {"name": "r²SCAN", "program": "dft", "known_error": "On alloys and other crystals with few anions or none in our tests, it missed measured formation enthalpies by 0.05 eV per atom and volumes by 1.5% on average."}, "notes": ["A learned potential took the relaxation's first steps, and DFT finished it. No distortion of lower symmetry was looked for, except any that an order of spins or orbitals brings, so the crystal may be unstable against one.", "The hull is built from a list of measured and predicted phases of these elements, in the same method. Most of those were relaxed by a learned potential and then loosely by DFT, which in a few left the potential's cell as it was.", "The states at the Fermi level are averaged over about 0.1 eV.", "Our list of phases has no other structure of this formula, so none was compared."], "structure": {"cell": {"a": 4.153}, "sites": [["La", "1a", 0, 0, 0], ["B", "6f", 0.2, 0.5, 0.5]], "relaxed_in": "r²SCAN", "before_relaxation": {"source": "a measured one from the Crystallography Open Database", "space_group": "Pm-3m", "cell": {"a": 4.157}, "sites": [["La", "1a", 0, 0, 0], ["B", "6f", 0.1985, 0.5, 0.5]]}}, "values": {"formation_energy_eV_per_atom": -0.628, "energy_above_hull_meV_per_atom": 0, "cohesive_energy_eV_per_atom": 6.5, "band_gap_eV": 0.0, "states_at_fermi_level_per_eV_per_atom": 0.11, "unenhanced_sommerfeld_coefficient_mJ_per_K2_per_mol_of_atoms": 0.27, "density_g_per_cm3": 4.72, "volume_Å3_per_atom": 10.23, "magnetic_order": "none", "dimensions_of_bonding": 3, "is_polar": false, "nearest_neighbours_Å": {"B–B": 1.66, "La–B": 3.05}, "neighbours": {"La": "24 B at 3.05 Å", "B": "5 B (1 at 1.66 and 4 at 1.76 Å) and 4 La at 3.05 Å"}, "lowest_mixture_of_other_formulas": [{"formula": "LaB4", "space_group": "P4/mbm", "share_of_atoms": 0.714, "formation_energy_eV_per_atom": -0.623, "structure_is_from": "the Materials Project"}, {"formula": "B", "share_of_atoms": 0.286}], "energy_above_that_mixture_meV_per_atom": -183}, "measured": ["Measured at an unlisted temperature: a = 4.157 Å (source paper unknown; COD 2104747). The relaxed volume is 0.3% smaller. In the measured cell, the relaxed fractional coordinates put every atom within 0.01 Å of its measured place.", "The measured hardness is 16.3 GPa, under a load of 98 N, by Vickers indentation, on a polycrystalline ceramic (Demirskyi et al., Journal of the American Ceramic Society, 2022).", "The measured resistivity is 8.9 μΩ cm, at 300 K, by the four-point method, on a single crystal (Tanaka, thesis, 1981).", "The measured Sommerfeld coefficient is 2.6 mJ/K² per mole of formula units (quoted by Müller et al., Journal of Magnetism and Magnetic Materials, 1988).", "The measured work function is about 2.66 eV, by thermionic emission (quoted by Zhukova et al., arXiv:1811.00104, 2018).", "The measured work function is 2.57 eV, on the (100) face, at room temperature, by field-emission retarding potential, on a single crystal (Swanson et al., RADC-TR-82-12, 1982).", "The measured work function is 2.65 eV, on the (110) face, of composition LaB₅.₈₆, at room temperature, by field-emission retarding potential, on a single crystal (Swanson et al., RADC-TR-82-12, 1982).", "The measured work function is 2.2 ± 0.1 eV, for the clean (210) face, at room temperature, by ultraviolet spectroscopy, on a single crystal (from a paper on the web site osti.gov).", "The measured binding energy of the core level of its B atoms is 188.2 eV, for the 1s line, counted from the Fermi level, at 10 K, by x-ray photoemission, on a single crystal (Patil et al., Solid State Communications, 2011).", "Measured: Sommerfeld coefficient 0.329 mJ/(K²·mol of atoms) (single crystal, low-temperature specific heat).", "Measured: Sommerfeld coefficient 0.371 mJ/(K²·mol of atoms) (CaB6 type).", "Measured: cohesive energy 6.249 eV per atom (atomisation enthalpy at 298 K, laser-induced fluorescence).", "Measured: density 4.71 g/cm³ (cubic, theoretical density).", "Measured: density 4.72 g/cm³ (cubic, CsCl type).", "Measured: formation enthalpy -400.4 kJ/mol (298 K, solution calorimetry in Pt).", "Measured: volume 10.26 Å³/atom (diffraction)."], "notes_on_the_results": {"notes": ["The formation energy is relative to double hcp La and α-rhombohedral B.", "The relaxed crystal is itself among the listed phases, one from the Materials Project, and the Materials Project or the COD lists a sample in its space group.", "No moments survive from a start with parallel spins."]}, "run_times": {"relaxation_and_ground_state": ["r²SCAN single point, 4 runs (7 atoms): from 1 s (500 k-points, light settings) to 4 s (128 k-points, spin-polarised) on 4 vCPUs (AMD EPYC), summing to 10 s.", "r²SCAN relaxation (7 atoms, 500 k-points, 5 steps): 7 s on 4 vCPUs (AMD EPYC).", "r²SCAN single point with band energies (7 atoms, 686 k-points, bands at 118 k-points): 3 s on 4 vCPUs (AMD EPYC).", "Together these used 80 vCPU-seconds."]}}